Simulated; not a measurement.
{"formula": "BaMn3(CO3)4", "space_group": "R32", "property": "piezoelectric response", "method": {"name": "r²SCAN+U (U = 1.7 eV on Mn), from the Berry phases and stresses of strained cells, the Born charges and the vibrations at Γ, at 0 K", "program": "dft", "known_error": "In our tests of r²SCAN on three crystals like wurtzite, d₃₃ was 2 to 20% from the measured one, and a soft crystal's coefficients, or those whose electrons' and atoms' parts largely cancel, can be much further off; none of those tests was on a magnet."}, "notes": ["The remaining notes are on the crystal's structure and ground state.", "In our tests on oxides of divalent Mn or Ni, the gap in r²SCAN with a U was mostly too narrow, by up to 1.8 eV.", "r²SCAN+U can choose the wrong magnetic order, or give one to a crystal that really has none."], "structure": {"cell": {"a": 9.888, "c": 8.388}, "sites": [["Ba", "3a", 0, 0, 0], ["Mn", "9d", 0.5433, 0, 0], ["C", "3b", 0, 0, 0.5], ["C", "9e", 0.4539, 0, 0.5], ["O", "9e", 0.5857, 0, 0.5], ["O", "9e", 0.8693, 0, 0.5], ["O", "18f", 0.0059, 0.2116, 0.1933]], "relaxed_in": "r²SCAN+U (U = 1.7 eV on Mn)", "starting_structure": "a calculated one from the Alexandria database"}, "values": {"largest_longitudinal_e_C_per_m2": null, "largest_longitudinal_d_pC_per_N": null, "largest_shear_d_pC_per_N": null, "size_of_hydrostatic_d_pC_per_N": null, "largest_longitudinal_g_mV_m_per_N": null, "largest_thickness_coupling_k2_percent": null, "largest_shear_thickness_coupling_k2_percent": null, "largest_clamped_film_e31f_C_per_m2": null, "largest_harvesting_figure_GPa": null, "e_C_per_m2": null, "d_pC_per_N": null}, "ground_state": {"method": "r²SCAN+U", "program": "dft", "energy_above_hull_meV_per_atom": 34, "magnetic_order": "antiferromagnetic"}, "notes_on_the_results": {"notes": ["No reliable coefficients were found. A vibration at Γ is imaginary, at 30i cm⁻¹, so in r²SCAN+U the crystal would distort, unless zero-point motion or heat holds it. The response to a strain is given only at a minimum. That vibration's kinetic energy is 45% O, 41% Ba and 11% Mn. Moving the atoms along the vibration at 30i cm⁻¹ would lower the space group to R3."]}, "run_times": {"this_property": ["r²SCAN+U finite-difference Γ-point phonons with their ground state (40 atoms, 20 k-points, spin-polarised): 22 min on 16 vCPUs (Intel Xeon).", "r²SCAN+U single point with Berry-phase polarisation, 61 runs (40 atoms, 36 k-points, spin-polarised): 20 s to 2.2 min each on 16 vCPUs, summing to 41 min.", "HSE06 single point (40 atoms, 6 k-points, spin-polarised): 93 s on 16 vCPUs (Intel Xeon).", "HSE06 DFPT permittivity and Born charges with their ground state (40 atoms, 6 k-points, further k-points of its own for the field's response, spin-polarised): 6.5 min on 32 vCPUs (Intel Xeon).", "Together these used 21 vCPU-hours."]}}